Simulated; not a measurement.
{"formula": "LiNb3O8", "space_group": "Cm", "property": "spin–orbit splittings at the band edges", "method": {"name": "r²SCAN with spin–orbit coupling", "program": "dft", "known_error": "In our tests on 11 semiconductors with no atom heavier than tellurium, r²SCAN's split-off energies were typically 5% under the measured ones (in Carrier and Wei, arXiv:cond-mat/0403409), while its gaps are usually too narrow, and its spin splittings have had only one test against measurement (Sakano et al., arXiv:1205.3005)."}, "notes": ["The bands, and so the gap, were made self-consistent with spin–orbit coupling, with no atom moved.", "Coordinates of k are in the reciprocal axes of the conventional cell.", "The remaining notes are on the crystal's structure and ground state.", "The gap in r²SCAN is typically 20 to 30% too narrow, by our tests."], "structure": {"cell": {"a": 12.977, "b": 3.835, "c": 6.747, "beta": 107.84}, "sites": [["Li", "2a", 0, 0, 0], ["Nb", "2a", 0.0806, 0, 0.5609], ["Nb", "2a", 0.2819, 0, 0.0128], ["Nb", "2a", 0.3826, 0, 0.6104], ["O", "2a", 0.0473, 0, 0.2917], ["O", "2a", 0.1336, 0, 0.9101], ["O", "2a", 0.2365, 0, 0.6327], ["O", "2a", 0.3168, 0, 0.3038], ["O", "2a", 0.4239, 0, 0.9029], ["O", "2a", 0.5433, 0, 0.5917], ["O", "2a", 0.8038, 0, 0.9876], ["O", "2a", 0.9201, 0, 0.6017]], "relaxed_in": "r²SCAN", "starting_structure": "a calculated one from the Alexandria database"}, "values": {"r²SCAN_gap_without_the_coupling_eV": 2.78, "r²SCAN_gap_with_the_coupling_eV": 2.76, "valence_top_at": "near k = (1, 0.46, −0.5)", "conduction_bottom_at": "near k = (0.58, 0.36, −0.52)", "valence_spin_splitting_meV": 1, "conduction_spin_splitting_meV": 16}, "measured": ["Measured on LiNb3O8 (P21/c): band gap 3.89 eV (powder, optical absorption edge).", "Measured on LiNb3O8 (P21/c): band gap 3.76 eV (powder, diffuse reflectance)."], "ground_state": {"method": "r²SCAN", "program": "dft", "energy_above_hull_meV_per_atom": 63, "magnetic_order": "none"}, "notes_on_the_results": {"notes": ["Without the coupling, neither edge is a threefold level that lies clear of the other bands, so no split-off energy is given.", "Spins at the valence edge: the band's two branches lie within 1 meV of each other. The edge is a valley away from the k-points at which time reversal makes them meet, so it has no linear coefficient.", "Spins at the conduction edge: the band's two branches lie 16 meV apart. The edge is a valley away from the k-points at which time reversal makes them meet, so it has no linear coefficient. Of such points the band comes nearest to the edge at the zone-boundary point k = (0.5, 0.5, −0.5), 29 meV higher, near which its branches part by 2αk, with α of 0.06 eV Å roughly along [1 −1 0] and next to nothing across it.", "The remaining notes are on the crystal's structure and ground state.", "The crystal lies 63 meV per atom above another structure of this formula, a measured one (COD 9015591) in space group P2_1/c."]}, "run_times": {"this_property": ["r²SCAN+SOC single point with band energies (12 atoms, 72 k-points, with a search for the band edges over many further k-points): 31 s on 16 vCPUs (Intel Xeon)."]}}